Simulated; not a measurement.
{"material": "amorphous SiO₂/largely crystalline HfO₂ with an oxide layer of 75% Na and 25% Li", "family": "dipole layers between amorphous silica and largely crystalline hafnia", "design": {"dopant": "Li", "codopant": "Na", "share": 75}, "added_cations_1e14_per_cm2": {"Li": 1.81, "Na": 5.44}, "method": "Learned potentials made this structure. NEP89 quenched the two films, and PET-MAD relaxed them, and then, with every mass set to 25 u, melted the middle of the stack at 5000 K, held it at 3200 K for 4.5 ps, cooled it to 1400 K in 9 ps and then to 100 K, and relaxed it. r²SCAN at 500 eV (PAW, Γ point, dipole correction) then relaxed it for up to 12 steps, towards 0.12 eV/Å. Atoms tagged 0 stayed where the potentials put them, and those tagged 2 moved as one body. The undoped stacks' and crystalline oxides' values were calculated beforehand in the DFT code, with the same PAW files. A threshold shift is the vacuum step of a blank, which is the same stack with a layer of HfO₂, less this stack's.", "check_against_measurements": "This method missed its check: for six elements, differences between mean shifts were 0.32 V off, where 0.25 was allowed and predicting no change gives 0.44. That supports a large change's direction, and not its size. The other quantities are unchecked. No measured shift was compared for Li. No measured shift was compared for Na.", "limits": "There is no silicon channel, gate metal or fixed charge, and the layer was put at the interface by hand. The potentials have no explicit long-range electrostatics. PET-MAD's energies favour large dipoles more than r²SCAN's do, so it probably exaggerates differences between layers. The slab's free faces can set its gap. The melt's height is fixed by an assumed volume for each oxide, which the added thickness mostly repeats.", "note": "This is one small glass. Its step scatters from glass to glass by 0.6 to 1.2 V, depending on the layer, so only the mean of many is a prediction. A state's shares are as the DFT code divides it among the atoms, and another division would give other shares.", "zero_of_the_shifts": "The blank only adds HfO₂ to HfO₂, which should shift nothing, yet its vacuum step lies 0.26 ± 0.05 V from that of the stack with no layer, for an unknown cause. So the zero of these shifts is unsure by about that much, and those from the blank were mostly more negative than the measured ones.", "threshold_shift_of_all_cells_V": {"mean": -1.454, "standard_error": 0.088, "cells": 125, "mean_from_the_stack_with_no_layer": -1.189}, "r2SCAN": {"vacuum_step_hafnia_less_silica_eV": -0.178, "slab_gap_eV": 3.842, "highest_filled_state_shares": {"O": 0.96, "Si": 0.0, "Hf": 0.04, "Na": 0.0, "Li": 0.0}, "lowest_empty_state_shares": {"O": 0.52, "Si": 0.07, "Hf": 0.24, "Na": 0.15, "Li": 0.02}, "threshold_shift_V": -1.117, "largest_force_left_eV_per_angstrom": 0.103, "dopants": {"Li": {"effective_coordination_number": 2.63, "oxygen_bond_angstrom": 1.888, "share_of_its_oxygens_on_Si": 0.5, "share_of_its_oxygens_on_Hf": 0.67}, "Na": {"effective_coordination_number": 3.85, "oxygen_bond_angstrom": 2.388, "share_of_its_oxygens_on_Si": 0.76, "share_of_its_oxygens_on_Hf": 0.65}}, "Si_O_Si_bridges": 40, "oxygens_on_one_Si": 16, "O_O_bonds": 0}, "structure_from_the_learned_potentials": {"cell_angstrom": [10.5, 10.5, 28.0], "elements": "O O Si O O O O Si O O O Si O O O Si O Si Si O O O O O O O Si O Si Si O O O Si O O Si O Si O Si O O O O Si O O Si O Si O O O O Si O O Si O O Si Si O O Si Si O Si Si O O O O Hf O O O O O O O O O Hf Hf O Hf Hf O O Hf O Hf O O O Hf O Hf Hf O O O O O O Hf Hf O O O Hf Hf O O Hf O Hf O O Hf O O O Hf O O O O Hf Hf O Hf O O O Hf O O O O Hf Hf Na Na O Na Na O Na Li Li O Na O", "tags": "100010011000011001001011001001101010111110011001111100111000010011110011221211122212221211122112112121212221221112121211222212211112221121112121111111111111", "positions_angstrom": [[6.471, 9.134, 9.919], [10.329, 9.98, 5.458], [3.38, 1.358, 6.161], [6.757, 5.049, 8.355], [0.859, 9.212, 9.809], [6.169, 8.656, 5.658], [4.841, 9.188, 7.84], [8.366, 8.883, 15.666], [8.362, 5.953, 12.69], [3.032, 5.545, 5.233], [8.821, 7.913, 5.534], [7.364, 7.682, 6.201], [7.902, 3.769, 6.386], [8.006, 7.13, 10.229], [3.361, 1.772, 10.366], [0.332, 0.782, 6.276], [10.494, 8.426, 7.566], [4.301, 2.048, 9.096], [10.331, 9.633, 8.656], [9.469, 2.91, 8.382], [9.718, 1.864, 13.284], [4.723, 3.605, 8.982], [5.646, 5.349, 10.806], [5.492, 0.888, 9.253], [10.488, 4.592, 6.678], [1.016, 7.548, 5.267], [10.066, 3.715, 9.704], [3.54, 8.05, 5.895], [9.413, 3.357, 6.822], [4.928, 6.001, 12.097], [8.632, 10.154, 14.672], [0.295, 0.471, 7.88], [10.044, 2.456, 10.738], [10.304, 8.426, 5.936], [0.966, 10.427, 16.834], [1.853, 0.997, 5.841], [0.444, 8.947, 11.349], [10.018, 7.624, 11.556], [3.139, 1.722, 11.944], [3.441, 0.986, 15.208], [0.027, 1.482, 11.962], [9.912, 2.078, 5.954], [6.963, 6.157, 5.898], [7.033, 3.163, 10.267], [0.918, 4.441, 9.143], [3.625, 4.202, 5.999], [1.872, 6.428, 7.398], [1.702, 8.616, 12.246], [7.723, 8.372, 9.273], [3.976, 9.338, 10.36], [6.092, 4.281, 9.651], [10.228, 10.386, 11.713], [3.558, 1.579, 7.768], [3.666, 2.724, 5.31], [3.436, 8.859, 14.291], [5.106, 9.759, 9.324], [1.309, 10.426, 14.155], [4.324, 0.111, 5.694], [2.386, 6.914, 5.915], [5.187, 4.408, 6.366], [7.48, 7.823, 7.801], [8.979, 6.364, 11.291], [4.714, 9.126, 6.239], [2.556, 3.998, 7.222], [9.398, 4.966, 10.512], [2.923, 10.413, 14.176], [4.377, 3.652, 14.041], [1.569, 1.882, 12.167], [6.7, 4.818, 6.744], [1.29, 4.928, 7.634], [3.536, 0.272, 12.642], [8.811, 9.617, 9.221], [6.381, 5.928, 22.703], [1.131, 8.682, 20.942], [10.16, 3.568, 17.394], [1.123, 5.954, 20.751], [8.54, 4.782, 16.913], [8.25, 9.5, 17.196], [9.97, 4.687, 19.143], [4.635, 8.684, 20.93], [4.634, 0.708, 20.745], [6.382, 0.678, 22.698], [6.402, 4.76, 19.132], [2.879, 5.929, 22.697], [9.884, 9.802, 21.24], [8.13, 1.965, 22.335], [6.934, 1.424, 17.192], [8.13, 7.214, 22.332], [0.916, 0.896, 18.643], [3.099, 3.924, 14.972], [9.701, 2.436, 15.835], [4.631, 1.966, 22.329], [4.63, 3.432, 20.94], [10.222, 0.784, 14.97], [6.846, 8.294, 15.505], [9.881, 8.366, 22.767], [1.024, 5.061, 16.952], [6.142, 8.851, 17.491], [6.379, 8.369, 22.754], [2.922, 4.06, 16.998], [4.631, 7.218, 22.324], [3.405, 6.482, 11.804], [6.379, 3.119, 22.764], [1.488, 2.626, 17.747], [1.127, 3.429, 20.939], [9.878, 5.924, 22.703], [8.137, 8.678, 20.942], [8.14, 0.568, 18.604], [9.876, 4.548, 21.232], [9.878, 3.117, 22.76], [1.644, 7.74, 17.461], [6.681, 7.047, 18.118], [8.183, 5.812, 18.604], [2.878, 4.55, 21.232], [4.714, 10.068, 16.785], [2.884, 8.368, 22.754], [4.86, 6.002, 18.589], [9.884, 0.676, 22.711], [5.078, 1.535, 16.392], [4.478, 5.348, 16.796], [2.879, 3.118, 22.759], [2.884, 9.801, 21.228], [8.137, 0.703, 20.754], [4.632, 5.954, 20.747], [9.688, 7.147, 18.542], [1.129, 1.965, 22.331], [2.886, 0.677, 22.696], [4.15, 2.627, 17.605], [6.519, 9.905, 19.122], [2.601, 10.152, 19.002], [3.674, 8.456, 12.12], [6.381, 4.55, 21.234], [8.128, 3.425, 20.94], [1.128, 7.216, 22.331], [9.59, 2.003, 18.578], [9.576, 7.878, 15.502], [8.129, 5.953, 20.75], [0.967, 6.257, 18.611], [5.549, 2.838, 14.836], [2.898, 5.136, 18.934], [1.127, 0.707, 20.75], [9.909, 10.041, 19.123], [6.388, 9.801, 21.229], [2.847, 9.281, 17.317], [8.078, 3.619, 12.208], [8.873, 5.902, 14.934], [5.049, 5.051, 13.443], [4.993, 6.874, 15.034], [7.529, 3.143, 15.819], [5.494, 7.48, 12.557], [1.082, 7.947, 14.498], [10.174, 8.693, 17.626], [7.383, 1.551, 9.563], [3.981, 2.872, 12.659], [7.495, 8.236, 13.005], [4.312, 7.92, 17.963]]}, "structure_after_r2SCAN": {"cell_angstrom": [10.5, 10.5, 28.0], "elements": "O O Si O O O O Si O O O Si O O O Si O Si Si O O O O O O O Si O Si Si O O O Si O O Si O Si O Si O O O O Si O O Si O Si O O O O Si O O Si O O Si Si O O Si Si O Si Si O O O O Hf O O O O O O O O O Hf Hf O Hf Hf O O Hf O Hf O O O Hf O Hf Hf O O O O O O Hf Hf O O O Hf Hf O O Hf O Hf O O Hf O O O Hf O O O O Hf Hf O Hf O O O Hf O O O O Hf Hf Na Na O Na Na O Na Li Li O Na O", "tags": "100010011000011001001011001001101010111110011001111100111000010011110011221211122212221211122112112121212221221112121211222212211112221121112121111111111111", "positions_angstrom": [[6.46, 9.155, 9.895], [10.329, 9.98, 5.458], [3.38, 1.358, 6.161], [6.757, 5.049, 8.355], [0.86, 9.268, 9.828], [6.169, 8.656, 5.658], [4.841, 9.188, 7.84], [8.25, 9.41, 15.804], [8.45, 5.986, 12.72], [3.032, 5.545, 5.233], [8.821, 7.913, 5.534], [7.364, 7.682, 6.201], [7.902, 3.769, 6.386], [8.003, 7.145, 10.243], [3.335, 1.886, 10.378], [0.332, 0.782, 6.276], [10.494, 8.426, 7.566], [4.281, 2.066, 9.104], [10.331, 9.633, 8.656], [9.469, 2.91, 8.382], [9.747, 2.012, 13.319], [4.723, 3.605, 8.982], [5.606, 5.422, 10.783], [5.474, 0.914, 9.266], [10.488, 4.592, 6.678], [1.016, 7.548, 5.267], [10.054, 3.74, 9.706], [3.54, 8.05, 5.895], [9.413, 3.357, 6.822], [4.91, 6.151, 12.056], [8.78, 10.837, 15.216], [0.295, 0.471, 7.88], [10.031, 2.491, 10.744], [10.304, 8.426, 5.936], [1.018, 10.994, 16.981], [1.853, 0.997, 5.841], [0.446, 9.029, 11.376], [10.041, 7.687, 11.53], [3.132, 1.888, 11.962], [3.636, 1.282, 15.039], [0.029, 1.573, 12.008], [9.912, 2.078, 5.954], [6.963, 6.157, 5.898], [7.009, 3.218, 10.319], [0.919, 4.442, 9.137], [3.625, 4.202, 5.999], [1.872, 6.428, 7.398], [1.689, 8.745, 12.314], [7.714, 8.378, 9.28], [3.947, 9.423, 10.345], [6.07, 4.318, 9.667], [10.245, 10.472, 11.762], [3.558, 1.579, 7.768], [3.666, 2.724, 5.31], [3.525, 9.06, 14.263], [5.096, 9.784, 9.318], [1.407, 10.663, 14.305], [4.324, 0.111, 5.694], [2.386, 6.914, 5.915], [5.187, 4.408, 6.366], [7.48, 7.823, 7.801], [9.009, 6.414, 11.299], [4.714, 9.126, 6.239], [2.556, 3.998, 7.222], [9.411, 5.017, 10.495], [3.026, 10.615, 14.174], [4.363, 3.866, 14.065], [1.562, 2.024, 12.199], [6.7, 4.818, 6.744], [1.29, 4.928, 7.634], [3.537, 0.419, 12.592], [8.813, 9.61, 9.217], [6.282, 6.445, 22.862], [1.032, 9.199, 21.102], [10.102, 4.036, 17.495], [1.023, 6.471, 20.911], [8.425, 5.13, 17.035], [8.215, 9.725, 17.435], [9.879, 5.112, 19.275], [4.536, 9.201, 21.09], [4.534, 1.226, 20.905], [6.282, 1.195, 22.858], [6.286, 5.247, 19.294], [2.779, 6.446, 22.856], [9.784, 10.319, 21.4], [8.03, 2.482, 22.495], [6.88, 1.666, 17.221], [8.031, 7.731, 22.492], [0.85, 1.416, 18.828], [3.113, 4.16, 15.049], [10.02, 3.111, 15.732], [4.532, 2.484, 22.489], [4.53, 3.95, 21.1], [10.454, 1.292, 15.156], [6.655, 9.082, 15.589], [9.782, 8.884, 22.927], [0.963, 5.535, 17.036], [6.02, 9.303, 17.626], [6.28, 8.886, 22.914], [2.862, 4.485, 17.059], [4.531, 7.736, 22.484], [3.4, 6.649, 11.735], [6.279, 3.636, 22.924], [1.44, 3.152, 18.016], [1.028, 3.947, 21.099], [9.779, 6.442, 22.862], [8.038, 9.196, 21.102], [8.064, 0.924, 18.73], [9.777, 5.066, 21.392], [9.778, 3.634, 22.92], [1.475, 8.224, 17.682], [6.562, 7.425, 18.048], [8.051, 6.22, 18.701], [2.778, 5.067, 21.392], [4.523, 10.503, 16.974], [2.785, 8.885, 22.913], [4.733, 6.462, 18.734], [9.785, 1.193, 22.871], [5.045, 1.898, 16.425], [4.294, 5.873, 16.906], [2.779, 3.635, 22.919], [2.785, 10.318, 21.388], [8.037, 1.22, 20.914], [4.533, 6.471, 20.907], [9.572, 7.53, 18.667], [1.03, 2.482, 22.491], [2.786, 1.194, 22.856], [4.104, 3.046, 17.589], [6.421, 10.339, 19.267], [2.495, 10.644, 19.224], [3.672, 8.6, 12.137], [6.282, 5.067, 21.394], [8.028, 3.942, 21.1], [1.028, 7.733, 22.491], [9.47, 2.387, 18.492], [9.182, 8.253, 15.218], [8.029, 6.47, 20.91], [0.872, 6.665, 18.763], [5.598, 3.157, 14.861], [2.804, 5.578, 19.081], [1.027, 1.224, 20.91], [9.855, 10.52, 19.287], [6.288, 10.319, 21.389], [2.74, 9.719, 17.588], [8.115, 3.685, 12.256], [9.206, 6.033, 15.006], [4.986, 5.261, 13.434], [4.924, 7.224, 15.085], [7.666, 3.306, 15.775], [5.51, 7.62, 12.518], [0.895, 8.406, 14.572], [10.044, 9.141, 17.995], [7.32, 1.564, 9.69], [3.951, 3.048, 12.698], [7.552, 8.055, 13.354], [4.211, 8.393, 18.248]]}, "run_times": ["melt and quench of 2 cells with the learned potential PET-MAD, 64 runs (156 atoms): 2,071 to 7,393 s each on 4 vCPUs (AMD EPYC, Intel Xeon).", "r²SCAN relaxation, 126 runs (156 atoms): 105 to 1,042 s each on 16 vCPUs (AMD EPYC, Intel Xeon).", "HSE06 single point, 4 runs (156 atoms): 309 to 415 s each on 16 vCPUs (AMD EPYC)."]}